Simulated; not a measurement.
{"fragment": "Ni(EtCp)2", "formula": "NiC14H18", "covered_by": "(EtCp)*, 4 in the cell, or 2.4 a nm²", "abbreviations": {"EtCp": "ethylcyclopentadienyl, C7H9"}, "face": "NiAl(110)", "about": "Part of a network of reactions for the thermal atomic layer deposition of NiAl on itself. The slab was cut from the crystal at rev-vdW-DF2's lattice (a = 2.881 Å), and is 6.2 Å thick, with its lowest 50% of atoms held and Al and Ni outermost. In rev-vdW-DF2 it had the lowest surface energy of 8 endings of 5 low-index faces that aren't polar, each in its smallest cell, at chemical potentials midway between those of the film's equilibria with its two neighbouring solids. In rev-vdW-DF2's tests of this slab with Cl, CO and an adatom, a finer k-mesh than the energies' moved an energy of adsorption by up to 0.02 eV (1.2%), a wider cell (where the site was the same) by 0.01 eV (1.1%), and more held layers by 0.04 eV (2.9%), where the percentages are of those energies' mean size.", "method": "Plane-wave PAW DFT in our DFT code. rev-vdW-DF2 made the structures and vibrations, from starts that learned potentials proposed, and r²SCAN+rVV10, optB88-vdW and RPBE are single points on those structures. optB88-vdW is close kin to rev-vdW-DF2, so their agreement shows little. RPBE has no dispersion, so it binds large fragments too weakly, to the slab and to each other. A star marks what is adsorbed. Energies are electronic, with no zero-point energy unless they say so. PET-MAD ran with D3 dispersion. The slab is Al56Ni56, with its lowest 56 atoms held, in a cell of 1.64 nm² by 32.5 Å, with a dipole correction. Its k-mesh is 2×2 shifted for structures and 3×3 for energies, which are extrapolated from a Gaussian smearing of 0.2 eV. Each energy had a search for lower electronic states. rev-vdW-DF2's also tested for a magnet, and the other methods have spin only where it found one. In a bond or a structure the slab's atoms are marked (s) and the layer's (l), and z is from the slab's highest atom under the layer alone. Atoms count as bonded within 1.22 times the sum of their covalent radii plus 0.1 Å, and hollows of different stacking aren't told apart. Wavenumbers are with the slab held still, so by the reduced mass the stretch of a bond to one of its atoms is too low, by up to about half where that atom is much the lighter. The layer is held still too, so the stretch of a heavy atom's bond to one of its light atoms can be several times too low. The layer's copies are spectators, and whatever the equation names is added to them. Every structure has that same count, which stay whole on the slab but are arranged anew, and its energy is taken against the layer alone, as its own search arranged it, which needn't be the lowest way. What is added can squeeze the spectators into the rest of a small cell, which can cost more than on a wide face at this coverage. Only a metal atom that is added, bare or in a complex, may bond to spectators, and not if one of its ligands is their like. Any other bond to one counts as another species, and so as another step. Whether such a layer would form, or last at a process's temperature, isn't tested here.", "the_layer_alone_in_rev-vdW-DF2": {"copies_by_their_bonds": {"C to 1 Al; C to 1 Al and 1 Ni; C to 1 Ni (×3)": 1, "C to 1 Al; C to 1 Ni (×4)": 1, "C to 1 Al; C to 1 Ni": 1, "C to 1 Al (×2); C to 1 Ni": 1}}, "known_errors": ["Against 9 binding energies of H, O and small molecules on Ru, Rh and Ir, derived from measurements, the mean absolute error was 0.33 eV (29% of the mean size) in rev-vdW-DF2, 0.49 (43%) in r²SCAN+rVV10, 0.33 (29%) in optB88-vdW and 0.29 (25%) in RPBE. In rev-vdW-DF2, all of them were too strong. RPBE's error is mostly that of NH₃ and two alkanes, which it binds too weakly or not at all. In rev-vdW-DF2, 7 differences between them of over 0.2 eV (0.61 on average) were 25% off, and 100% had the right sign. So rev-vdW-DF2 missed our pass mark (0.2 eV and 25%, with differences under 50% off and 85% right in sign). Trends between faces are barely tested. No measured case had a halogen, a precursor or a large ligand, or was on Mo or a compound.", "In all 26 whole reactions that were checked against tabulated enthalpies (of metal halides, carbonyls and RuO₄), all four methods put the way from the gaseous precursor to the film too far uphill, by a mean 1.6 to 1.9 eV a molecule (47% to 57% of the mean size). Their spread doesn't show this error, and how it's shared among the steps is unknown.", "That check is of clean faces. Among spectators only two values were checked, water's binding among O on Ru and CO's barrier to burning among O on Rh (with 0.44 of a layer, against the measured 0.5), and the mean absolute error was 0.18 eV (20% of the mean size) in rev-vdW-DF2, 0.33 (37%) in r²SCAN+rVV10, 0.18 (21%) in optB88-vdW and 0.27 (30%) in RPBE. These are too few for a pass.", "A lower arrangement may exist. A fragment that is no step's reactant has seldom had such a start.", "Of 161 random states and tops on covered faces, a search twice as long from another seed found one lower by over 0.1 eV for 29 (18%), by 1.12 eV at most, and only a higher one for 25. It found one for 1 of the 2 that had none.", "In 14 random cases with no spin in the narrower cells, VASP's r²SCAN+rVV10 gave the saddles' heights over their two ends within 0.008 eV of this program's on average (1.0% of their mean size), and 0.04 eV at worst."], "search": "The learned potential PET-MAD relaxed 56 starts, and then 48 changes to the lowest. The starts brought the free molecule down onto the layer or into a hole in it, or took its poses from the clean face, so a lower form may lie behind a barrier. Some were set aside, as a spectator broke up (1 start). Another learned potential relaxed the lowest again. DFT relaxed 5 of the proposed structures.", "reaction": "Ni(EtCp)2(g) → Ni(EtCp)2*", "its_energy_eV": {"covered": {"rev-vdW-DF2": -0.89, "r²SCAN+rVV10": -0.96, "optB88-vdW": -1.21, "RPBE": 0.66, "range": "1.87 eV, 201% of their mean size (0.32 eV without RPBE)", "signs": "differ, but only by RPBE's"}, "clean": {"rev-vdW-DF2": -1.04, "r²SCAN+rVV10": -1.03, "optB88-vdW": -1.14, "RPBE": 0.18}}, "rise_from_the_clean_face_eV": {"rev-vdW-DF2": 0.14, "r²SCAN+rVV10": 0.07, "optB88-vdW": -0.07, "RPBE": 0.48, "range": "0.55 eV, 289% of their mean size (0.21 eV without RPBE)", "signs": "differ"}, "in_rev-vdW-DF2": {"bonded": "it lies clear of the slab", "bonded_on_the_clean_face": "no bond to the slab", "bonds_to_the_slab_Å": "none, and the nearest contact is 3.00 Å", "own_bonds_Å": {"C2–C6": 1.53, "Ni1–C9": 2.19, "C6–C9": 1.5, "Ni1–C10": 2.21, "C9–C10": 1.43, "Ni1–C12": 2.19, "C10–C12": 1.43, "Ni1–C14": 2.15, "C12–C14": 1.43, "Ni1–C16": 2.14, "C9–C16": 1.43, "C14–C16": 1.43, "C18–C22": 1.53, "Ni1–C25": 2.17, "C22–C25": 1.5, "Ni1–C26": 2.16, "C25–C26": 1.43, "Ni1–C28": 2.17, "C26–C28": 1.43, "Ni1–C30": 2.18, "C28–C30": 1.43, "Ni1–C32": 2.17, "C25–C32": 1.43, "C30–C32": 1.43}, "bader_charge_e": 0.03, "bader_charges_e": {"Ni1": 0.7, "C2": 0.03, "C6": 0.07, "C9": -0.09, "C10": -0.12, "C12": -0.12, "C14": -0.13, "C16": -0.12, "C18": 0.04, "C22": 0.07, "C25": -0.09, "C26": -0.12, "C28": -0.11, "C30": -0.11, "C32": -0.12}, "work_function_eV": {"the_layer_alone": 3.61, "with_it": 3.4}, "moment_of_the_cell_μB": 1.92, "wavenumbers_cm-1": "39 43 50 55 60 66 68 81 89 103 119 133 166 188 211 223 231 239 247 256 293 330 363 413 414 573 576 583 587 621 626 745 751 762 763 767 772 816 821 826 828 854 860 895 898 970 972 1015 1018 1032 1034 1044 1045 1047 1053 1059 1062 1193 1195 1221 1223 1248 1249 1294 1297 1332 1336 1351 1352 1360 1363 1393 1394 1421 1431 1445 1446 1456 1458 1464 1465 2903 2904 2939 2941 2944 2950 3001 3011 3012 3016 3095 3115 3115 3129 3129 3133 3143 3154", "to_the_nearest_spectators_Å": ["H15–H(l) 2.22", "H17–H(l) 2.29", "H17–H(l) 2.33"], "structure_Å": "Ni1 0.00 0.00 5.38; C2 -0.94 -3.71 6.35; H3 -0.90 -4.23 5.39; H4 -1.23 -4.44 7.12; H5 0.07 -3.34 6.59; C6 -1.94 -2.55 6.30; H7 -2.94 -2.96 6.05; H8 -2.05 -2.09 7.30; C9 -1.61 -1.49 5.30; C10 -2.19 -0.18 5.23; H11 -2.90 0.24 5.95; C12 -1.69 0.48 4.07; H13 -1.93 1.50 3.77; C14 -0.78 -0.40 3.42; H15 -0.25 -0.21 2.49; C16 -0.73 -1.61 4.18; H17 -0.12 -2.48 3.94; C18 -1.09 0.50 9.00; H19 -1.50 0.11 9.95; H20 -0.96 1.58 9.11; H21 -1.84 0.33 8.21; C22 0.23 -0.20 8.66; H23 0.08 -1.29 8.63; H24 0.95 -0.02 9.48; C25 0.85 0.25 7.37; C26 0.72 1.52 6.73; H27 0.10 2.35 7.07; C28 1.53 1.53 5.55; H29 1.63 2.35 4.85; C30 2.17 0.26 5.46; H31 2.84 -0.06 4.66; C32 1.75 -0.53 6.57; H33 2.04 -1.55 6.77; H(l) -0.11 2.01 2.43; H(l) 1.18 -3.74 2.54; H(l) -1.03 -3.88 2.32"}, "run_times": ["a search for a fragment's layers with the learned potential PET-MAD (256 atoms): 5,318 s on 16 vCPUs (AMD EPYC).", "anneals by molecular dynamics, and relaxations with a learned potential, and not DFT (176 atoms): 155 s on one shared H100.", "relaxations with a learned potential, and not DFT, 2 runs (176 to 209 atoms): 2 s each on one shared H100.", "rev-vdW-DF2 relaxation of a slab in our DFT code, 10 runs (176 to 209 atoms): 480 to 2,578 s each on 16 vCPUs (AMD EPYC, Intel Xeon).", "rev-vdW-DF2 single point on a slab in our DFT code, with a search for lower electronic states, 2 runs (176 atoms): 238 to 381 s each on 16 vCPUs (AMD EPYC, Intel Xeon).", "a search for a fragment's poses with the learned potential PET-MAD (145 atoms): 639 s on 16 vCPUs (AMD EPYC).", "a search for a fragment's poses among spectators with the learned potential PET-MAD (209 atoms): 1,790 s on 16 vCPUs (AMD EPYC).", "a run of our DFT code that needed more memory (176 atoms): 449 s on 16 vCPUs (AMD EPYC).", "rev-vdW-DF2 single point on a slab in our DFT code, with a search for lower electronic states, 2 runs (176 to 209 atoms): 307 to 342 s each on 32 vCPUs (AMD EPYC).", "r²SCAN+rVV10 single point on a slab in our DFT code, with a search for lower electronic states (176 atoms): 907 s on 16 vCPUs (Intel Xeon).", "optB88-vdW single point on a slab in our DFT code, with a search for lower electronic states (176 atoms): 155 s on 16 vCPUs (Intel Xeon).", "RPBE single point on a slab in our DFT code, with a search for lower electronic states (176 atoms): 134 s on 16 vCPUs (AMD EPYC).", "rev-vdW-DF2 force constants of an adsorbate by finite differences in our DFT code, 6 runs (209 atoms): 2,169 to 9,177 s each on 16 vCPUs (AMD EPYC, Intel Xeon).", "r²SCAN+rVV10 single point on a slab in our DFT code, with a search for lower electronic states (209 atoms): 409 s on 32 vCPUs (AMD EPYC).", "optB88-vdW single point on a slab in our DFT code, with a search for lower electronic states (209 atoms): 265 s on 32 vCPUs (AMD EPYC).", "RPBE single point on a slab in our DFT code, with a search for lower electronic states (209 atoms): 779 s on 32 vCPUs (Intel Xeon)."]}